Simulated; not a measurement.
{"formula": "Pd4AuBi", "space_group": "C2/m", "property": "electric field gradients and quadrupole couplings", "method": {"name": "r²SCAN", "program": "our DFT code", "known_error": "These runs use's own PAW data, which differ from the ground state's."}, "notes": ["Spin–orbit coupling is left out, which can move the gradients at and beside Au and Bi. In our tests it moved some heavy elements' by next to nothing, and Bi's in Bi₂Se₃ by over half."], "caution": "Some of these results are doubtful; see the notes after them.", "structure": {"cell": {"a": 9.006, "b": 4.042, "c": 5.906, "beta": 109.45}, "sites": [["Pd", "4i", 0.3307, 0, 0.1602], ["Pd", "4i", 0.3339, 0, 0.673], ["Au", "2a", 0, 0, 0], ["Bi", "2c", 0, 0, 0.5]], "relaxed_in": "r²SCAN", "starting_structure": "a calculated one from the Alexandria database"}, "values": {"sites": {"Pd1": {"Vzz_1e21_V_per_m2": -3.95, "asymmetry": 0.03, "isotope": "105Pd", "quadrupole_coupling_size_MHz": 63.0, "highest_NQR_line_MHz": 18.9}, "Pd2": {"Vzz_1e21_V_per_m2": 3.03, "asymmetry": 0.93, "isotope": "105Pd", "quadrupole_coupling_size_MHz": 48.4, "highest_NQR_line_MHz": 13.0}, "Au": {"Vzz_1e21_V_per_m2": 17.9, "asymmetry": 0.2, "isotope": "197Au", "quadrupole_coupling_size_MHz": 237, "highest_NQR_line_MHz": 120}, "Bi": {"Vzz_1e21_V_per_m2": 28.5, "asymmetry": 0.44, "Vzz_axis": "along c (towards a neighbouring Au)", "isotope": "209Bi", "quadrupole_coupling_size_MHz": 291, "highest_NQR_line_MHz": 47.6}}}, "ground_state": {"method": "r²SCAN", "program": "our DFT code", "energy_above_hull_meV_per_atom": 34, "magnetic_order": "none"}, "notes_on_the_results": {"notes": ["The gradients are for atoms at rest. Vzz is the tensor's principal value of largest size. A coupling is the size of eQVzz/h, for the isotope's tabulated quadrupole moment Q (Stone, IAEA, INDC(NDS)-0833, 2021, and for Bi arXiv:2503.19488). A site's number counts its element's sites in the structure's order.", "By Löwdin's projections in our DFT code, Bi's p orbital along the axis of Vzz holds 0.98 electrons, and the two across it 1.04 each on average. These counts move charge from anions to cations, so they compare only between sites with like neighbours, and to about 0.03 electron. In our tests an imbalance of under 0.2 electron followed the gradient poorly.", "The gradient at Pd1 and Pd2 is what is left of large parts that cancel. In our repeats of gradients over 0.3 × 10²¹ V/m² that passed our other checks, our DFT code's and VASP's sizes differed by over a quarter at 3 of 36 sites of Pd.", "The gradient at Au is less sure than the known error says. Those of linear gold(I) were 11 to 38% too small, and those of square-planar gold(III) up to 1.9 mm/s off, most of all where the measured one is near zero.", "At Pd1, Pd2 and Au, a coarser mesh of k-points may change the gradient by up to a quarter, or by 0.04 × 10²¹ V/m² where it is small.", "Where the asymmetry is near 1, Vzz's sign and axis say little.", "The remaining notes are on the crystal's structure and ground state.", "Another structure of this formula, one from Alexandria in space group C2/m too but with its atoms arranged differently, lies 7 meV per atom below the crystal."]}, "run_times": {"this_property": ["Our DFT code, r²SCAN single point with electric field gradients (6 atoms, 3,840 k-points): 51 s on 16 vCPUs (Intel Xeon).", "Our DFT code, r²SCAN single point with electric field gradients on a coarser k-mesh as a check (6 atoms, 1,944 k-points): 74 s on 4 vCPUs (Intel Xeon).", "Our DFT code, r²SCAN single point (6 atoms, 972 k-points): 24 s on 4 vCPUs (AMD EPYC).", "Together these used 20 vCPU-minutes."]}}